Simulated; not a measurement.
{"material": "Fd-3m TiW(111) [bcc (111)] on P6/mmm LaCu₂(0001)", "family": "joints between two conductors", "design": {"substrate": "LaCu2", "film": "TiW", "fit": 1}, "method": "One abrupt interface between two stoichiometric slabs in vacuum, at 0 K, with the film strained to the substrate. Indices are on the axes of each space group's standard setting. Each crystal was relaxed beforehand in r²SCAN+rVV10 in VASP. The learned potential PET-MAD ranked its faces and endings, and with D3 chose the arrangement, and but for magnetic metals and some other magnets set the film's thinning and inner displacements and each slab's far face, which DFT holds as they are. r²SCAN+rVV10 in our DFT code (PAW, 480 eV, dipole correction) relaxed up to 6 Å on each side of the interface, and the same atoms of each slab alone, for up to three pairs of endings. The values are those of the pair with the highest work of separation less the cost of its two cuts, which is the potential's less what the bare slabs gain in DFT.", "check_against_measurements": {"summary": "The works were compared with published values for 30 pairs. The 6 pairs of solid elements, whose values rest on estimated surface energies, were 0.27 J/m² off (root mean square), but the 24 of a metal on a carbide, nitride or boride, mostly measured as liquid drops and then raised by 28% (the median by which the solid metals' calculated surface energies exceed their liquids' measured surface tensions), were 1.3 J/m² too high on average, and their differences hardly beat predicting none (1.15 against 1.26 J/m²). The work functions of 41 faces, nearly all of elements, were 0.31 eV off, and 0.11 eV too low on average. Works between other compounds, and the distance, are unchecked. About a fifth of the library was added after this comparison: most of its magnets, ordered alloys and semimetals, every crystal of over 24 atoms, and those with Pr, Nd or a noble gas.", "properties": {"work of separation": {"bar": "missed, with an error in a change of 1.18 J/m², against a bar of 0.45 and 1.44 for predicting no change", "least_change_taken_as_resolved": "1.45 J/m²"}, "contact potential": {"bar": "missed, with an error in a change of 0.41 eV, against a bar of 0.30 and 0.82 for predicting no change", "least_change_taken_as_resolved": "0.45 eV"}}}, "warnings": ["Under this face, TiW's ordered cell has planes with unlike shares of Ti and W, where a random alloy's are alike. So its bare levels and the values belong to this ordering and ending, and needn't be the alloy's.", "TiW is a small ordered cell, which stands for a crystal whose mixed atoms are usually disordered.", "Nothing tests how far the two crystals would react in time, or whether this interface could be grown. Other faces, endings or oxygen contents can give very different values."], "substrate": {"formula": "LaCu2", "space_group": "P6/mmm", "lattice_lengths_A": [4.283, 4.283, 3.848], "face": "(0001)", "cells_in_the_ending": 1, "outer_planes_before_relaxing": "Cu₂, La at 1.9 Å", "on_the_relaxed_bare_face": "each element's outermost atom lies at a depth of 0.0 Å for Cu and 1.8 Å for La", "bare_work_function_eV": 4.33}, "film": {"formula": "TiW", "space_group": "Fd-3m", "lattice_lengths_A": [6.341, 6.341, 6.341], "face": "(111)", "cells_in_the_ending": 1, "outer_planes_before_relaxing": "Ti, W at 0.9 Å, W at 1.8 Å, Ti at 2.7 Å", "on_the_relaxed_bare_face": "each element's outermost atom lies at a depth of 0.0 Å for Ti and 1.1 Å for W", "note": "The lattice lengths are the unstrained crystal's, and the bare levels the strained film's.", "bare_work_function_eV": 3.31}, "fit": "1 cell of TiW(111) on 1 of LaCu₂(0001), with [1-10] along [11-20], in 15.9 Å² and 25 atoms; the film is strained by −4.5% and −4.5% in the plane and +5.0% along its normal", "values": {"work_of_separation_J_per_m2": 4.26, "shortest_distance_across_A": 2.53, "contact_potential_eV": -1.01}, "standard_errors": {"work_of_separation_J_per_m2": 0.2, "contact_potential_eV": 0.06, "shortest_distance_across_A": 0.02}, "definitions": {"work_of_separation_J_per_m2": "The energy to part the interface into two relaxed slabs, with the film still strained.", "shortest_distance_across_A": "The shortest distance between an atom of the substrate and one of the film.", "contact_potential_eV": "The film's work function less the substrate's, on the bare faces that join.", "standard_errors": "Rough allowances for tied endings, a field in a slab, charge in r²SCAN's bands or a semimetal's gap on the k-mesh. They aren't statistical, and leave out the method's own error."}, "search": ["the learned potential PET-MAD, with D3's dispersion, relaxed 48 placings of 6 pairs of endings, and has a work of separation of 4.69 J/m² for this one", "LaCu₂ ends, before relaxing and in one cell of its face, in Cu₂, La at 1.9 Å", "TiW ends, before relaxing and in one cell of its face, in Ti, W at 0.9 Å, W at 1.8 Å, Ti at 2.7 Å", "TiW's indices are on its ordered cell's axes, and its (111) is the (111) face of its parent bcc"], "other_endings": ["in the same DFT with TiW ending in Ti, Ti at 0.9 Å, W at 1.8 Å, W at 2.7 Å, which ranks 0.09 J/m² behind: contact potential −0.89 eV and work of separation 4.65 J/m², with a bare work function of 3.44 eV for TiW and Ti–Cu nearest across (its joined cell's furthest atom, of Cu, moved 0.52 Å)", "in the same DFT with TiW ending in W, W at 0.9 Å, Ti at 1.8 Å, Ti at 2.7 Å, which ranks 0.29 J/m² behind: contact potential −0.13 eV and work of separation 4.47 J/m², with a bare work function of 4.20 eV for TiW and W–Cu nearest across (its joined cell's furthest atom, of Cu, moved 0.46 Å)", "another pair of endings ties with the first, in this ranking or in the potential's alone, so its values could have come first"], "bonding": "shortest distance across 2.53 Å (W–Cu, the film's atom first); contacts within 1.17 times their covalent radii and 0.7 Å of both atoms' shortest: W–Cu 31.5 per nm² at 2.53–3.09 Å, Ti–Cu 37.8 per nm² at 2.57–2.84 Å, Ti–La 6.3 per nm² at 3.22 Å", "structure": {"cell_A": [[4.283, 0.0, 0.0], [-2.142, 3.709, 0.0], [0.0, 0.0, 38.4]], "symbols": "La Cu Cu La Cu Cu La Cu Cu Ti W W Ti Ti W W Ti Ti W W Ti Ti W W Ti", "substrate_atoms": 9, "positions_from_the_learned_potential_A": [[2.14, 3.7, 6.75], [0.0, 2.47, 8.38], [2.15, 1.23, 8.38], [2.13, 3.7, 10.34], [-0.01, 2.47, 12.27], [2.13, 1.23, 12.19], [2.11, 3.7, 14.06], [-0.04, 2.47, 15.81], [2.11, 1.24, 16.54], [4.25, 0.01, 31.65], [2.11, 1.24, 30.6], [-0.04, 2.48, 29.84], [4.24, 0.01, 28.82], [2.1, 1.25, 27.84], [-0.04, 2.48, 26.89], [4.24, 0.01, 25.95], [2.1, 1.25, 24.98], [-0.04, 2.48, 24.02], [4.24, 0.01, 23.06], [2.1, 1.25, 22.11], [-0.04, 2.48, 21.14], [4.24, 0.01, 20.16], [2.1, 1.24, 19.24], [-0.04, 2.48, 18.34], [4.25, 0.0, 17.25]], "relaxed_positions_A": [[2.14, 3.7, 6.75], [0.0, 2.47, 8.38], [2.15, 1.23, 8.38], [2.13, 3.7, 10.34], [-0.02, 2.47, 12.25], [2.13, 1.23, 12.19], [2.11, 3.71, 14.08], [-0.03, 2.48, 15.92], [2.1, 1.24, 16.59], [4.25, 0.0, 31.77], [2.11, 1.23, 30.72], [-0.03, 2.47, 29.96], [4.25, 0.0, 28.94], [2.11, 1.24, 27.96], [-0.03, 2.48, 27.0], [4.25, 0.0, 26.07], [2.11, 1.24, 25.1], [-0.03, 2.48, 24.14], [4.25, 0.0, 23.17], [2.12, 1.23, 22.23], [-0.01, 2.46, 21.28], [4.24, 0.01, 20.27], [2.11, 1.24, 19.33], [-0.03, 2.48, 18.45], [4.25, 0.0, 17.31]], "largest_force_eV_per_A": 0.036}, "run_times": ["structure search with the learned potential PET-MAD and D3 (25 atoms): 96 s on 16 vCPUs (AMD EPYC).", "r²SCAN+rVV10 relaxation of a slab in our DFT code, 4 runs (9 to 25 atoms): 28 to 172 s each on 16 vCPUs (AMD EPYC).", "r²SCAN+rVV10 single point of a slab in our DFT code, 4 runs (9 to 25 atoms): 25 to 329 s each on 16 vCPUs (AMD EPYC).", "r²SCAN+rVV10 relaxation of a slab in our DFT code, 3 runs (16 atoms): 40 to 51 s each on 16 vCPUs (AMD EPYC).", "r²SCAN+rVV10 single point of a slab in our DFT code, 3 runs (16 atoms): 28 to 41 s each on 16 vCPUs (AMD EPYC)."]}